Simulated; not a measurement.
{"formula": "CaScOsO6", "space_group": "P-31c", "property": "plasma frequency and Fermi velocity", "method": {"name": "r²SCAN", "program": "The DFT code and BoltzTraP2 26.3.1", "known_error": "In our tests on 28 metals, its plasma frequencies missed the measured ones by 13% in the median and were mostly too high, most of all in the magnets Fe and FeSn, at 1.7 and 2.6 times the measured."}, "notes": ["BoltzTraP2 interpolated the bands from 315 irreducible k-points. The sums over the Fermi surface are at 300 K, without spin–orbit coupling. The plasma frequency is Drude's, unscreened. All electrons are taken to have one mean free path λ, which isn't calculated. Correlations that make electrons heavier are left out.", "These are the figures of the magnetic order that is given, and can change much with that order.", "The remaining notes are on the crystal's structure and ground state.", "Without a U, r²SCAN can turn an insulating oxide or halide with moments into a metal.", "The magnetic orders were compared without spin–orbit coupling, which is strong on Os, and can change which is lowest.", "r²SCAN can give a metal moments that are too large, or that the real one lacks, and can choose the wrong order."], "caution": "The crystal's structure or ground state is in some doubt; see the notes after the results.", "structure": {"cell": {"a": 5.255, "c": 9.815}, "sites": [["Ca", "2b", 0, 0, 0], ["Sc", "2c", "1/3", "2/3", 0.25], ["Os", "2d", "2/3", "1/3", 0.25], ["O", "12i", 0.0298, 0.3783, 0.6423]], "relaxed_in": "r²SCAN", "starting_structure": "a calculated one from the Alexandria database"}, "values": {"plasma_frequency_eV": 0.55, "rms_fermi_velocity_1e5_m_per_s": 0.83, "resistivity_times_mean_free_path_1e-16_ohm_m2": 143, "lowest_plasma_frequency_eV": 0.51, "highest_plasma_frequency_eV": 0.57, "resistivity_times_mean_free_path_along_best_axis_1e-16_ohm_m2": 134, "resistivity_times_mean_free_path_along_worst_axis_1e-16_ohm_m2": 168, "spin_polarisation_of_current_percent": 100}, "ground_state": {"method": "r²SCAN", "program": "dft", "energy_above_hull_meV_per_atom": 42, "magnetic_order": "ferromagnetic"}, "notes_on_the_results": {"notes": ["The plasma frequency is 0.57 eV in the ab plane and 0.51 along c, with a root mean square of 0.55.", "The resistivity times λ is 134 × 10⁻¹⁶ Ω m² in the ab plane and 168 along c, with a harmonic mean of 143.", "The mean plasma frequency is 0.55 eV for the majority spin and 0.00 eV for the minority spin, which add in squares. In these sums the two spins have 0.22 and 0.00 states per eV and atom. With one relaxation time, the current's spin polarisation is 100%, in favour of the majority spin.", "The remaining notes are on the crystal's structure and ground state.", "The Os ions lie on a symmetry axis and, by a rough count from the net moment, may have their d level partly filled. Uniform strains that split it led to no clearly lower state, but no run started from a Jahn–Teller distortion that alternates from ion to ion. So r²SCAN could have missed a gap that needs such a distortion, or an order of the orbitals or charges."]}, "run_times": {"this_property": ["r²SCAN single point with band energies, 5 runs (18 atoms, 600 k-points, spin-polarised): from 22 s (bands at 50 k-points) to 81 s (bands at 320 k-points) on 16 vCPUs (Intel Xeon), summing to 4.1 min.", "BoltzTraP2, band interpolation and Boltzmann transport, 3 runs (18 atoms): from 4 s (7 bands, 50 irreducible k-points) to 5 s (8 bands, 126 irreducible k-points) on 4 vCPUs (AMD EPYC), summing to 13 s.", "Together these used 66 vCPU-minutes."]}}